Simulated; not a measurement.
{"formula": "MgCdTe2", "space_group": "P3m1", "property": "refractive index and optical absorption", "method": {"name": "r²SCAN+rVV10 by independent particles, moved to HSE06's gap, without excitons, local fields, phonons or spin–orbit coupling", "program": "dft", "known_error": "In our tests on 54 crystals with direct gaps over 1.2 eV, it missed the refractive index measured below the gap by 3% on average, while Abbe numbers were about a quarter too high, and absorption near the edge was often only half the measured."}, "notes": ["The onsets share the error of HSE06's gap. In our tests on 150 semiconductors to which it gave 1 to 4 eV, HSE06 missed the measured gap by 0.3 eV on average, and was up to about 1 eV too narrow in ionic ones.", "The remaining notes are on the crystal's structure and ground state.", "The gap in r²SCAN+rVV10 is typically 20 to 30% too narrow, by our tests.", "With spin–orbit coupling a gap in r²SCAN+rVV10 is usually too narrow, so it needn't be nearer the real one than the gap without."], "caution": "Some of these results are doubtful; see the notes after them.", "values": {"refractive_index_at_long_wavelengths": 2.77, "electronic_permittivity": 7.7, "refractive_index_at_589_nm": 3.21, "refractive_index_at_589_nm_by_polarisation": {"across c": 3.14, "along c": 3.36}, "birefringence_at_long_wavelengths": 0.134, "birefringence_at_589_nm": 0.227, "abbe_number": null, "onset_of_direct_absorption_at_1_per_μm_eV": 1.95, "onset_above_band_gap_eV": 0.12, "onset_of_direct_absorption_at_10_per_μm_eV": 2.69, "direct_absorption_at_589_nm_per_μm": 2.5, "efficiency_of_an_ideal_solar_cell_0.5_μm_thick_by_direct_absorption_percent": 21.8}, "structure": {"cell": {"a": 4.405, "c": 7.344}, "sites": [["Mg", "1a", 0, 0, 0], ["Cd", "1b", "1/3", "2/3", 0.4666], ["Te", "1b", "1/3", "2/3", 0.841], ["Te", "1c", "2/3", "1/3", 0.2866]], "relaxed_in": "r²SCAN+rVV10", "starting_structure": "a calculated one from the Alexandria database"}, "ground_state": {"method": "r²SCAN+rVV10", "program": "dft", "energy_above_hull_meV_per_atom": 77, "magnetic_order": "none"}, "notes_on_the_results": {"notes": ["Every transition is moved up by 0.24 eV, which makes the least direct gap 1.89 eV, as in HSE06. The band gap in HSE06 is 1.83 eV, and without phonons nothing is absorbed between the two.", "The transition across r²SCAN+rVV10's least direct gap, at Γ, is allowed: its Kane energy 2|p|²/m is 6.77 eV, as a mean over polarisations (10 across c and 0.00 along c). That is summed over the 2 transitions within about 0.03 eV of the lowest. Another strong transition lies only 0.06 eV higher, and isn't counted.", "The polarisations' onsets lie close together: their spread, from where one reaches 1 per μm to where all do, is 0.04 eV.", "Up to 9 eV, the mean ε₂, smoothed, has peaks of 11 at 3.9 eV and 11 at 5.1 eV.", "Light of 589 nm lies above the direct gap, so the index there is the real part of a complex one, which we haven't tested and which can change fast with the wavelength. The mean index rises by 0.3839 from 656 to 486 nm, for an Abbe number of 5.8, which doesn't count, since the crystal absorbs at or near those wavelengths.", "Sunlight (AM1.5G) offers 18.8 mA/cm² above the band gap of 1.83 eV, of which a film 500 nm thick on a mirror, with no reflection at its front, absorbs 15.5 by direct transitions. With only the radiative loss of a perfect absorber with that gap, a film's efficiency would be 21.8%.", "Spin–orbit coupling, which is left out, narrows the least direct gap by 0.29 eV, and may move the onsets by as much. The absorption at 589 nm could then be much stronger. A solar cell's efficiency could be far from this one.", "The remaining notes are on the crystal's structure and ground state.", "Another structure of this formula, one from the Materials Project in space group R3m, lies 75 meV per atom below the crystal."]}, "run_times": {"this_property": ["HSE06 single point with band energies (4 atoms, 75 k-points, bands at 6 k-points): 17 s on 16 vCPUs (AMD EPYC).", "r²SCAN+rVV10 single point with independent-particle optics, 2 runs (4 atoms, 196 k-points): 11 s (1 k-point for the optics, 9 empty bands) and 3.2 min (23 empty bands) on 4 vCPUs (AMD EPYC).", "Together these used 18 vCPU-minutes."]}}